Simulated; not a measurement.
{"film": "amorphous Ga–Zn oxide (Ga:Zn = 2:1)", "defect": "two H in an oxygen vacancy", "method": "Plane-wave PAW DFT in VASP 6.6.1, with the potentials In_d, Ga_d_GW, Zn, O and H, at 450 eV, in a periodic amorphous cell of about 72 metal atoms, made self-consistent at the one k-point (¼, ¼, ¼). Each run begins with a rough one in PBEsol, which in a charged cell gives a BRMIX warning, as it starts from neutral atoms. Every run is a single point at a structure that r²SCAN relaxed in our DFT code, in a cell that a learned potential had quenched. A defect's structure is a minimum from a search about one site. It needn't be the lowest there, nor its charge the stable one. The cell has one defect for about 100 O, and a uniform background cancels any charge. Its O are matched to the perfect film's by the least movement, which also names any vacant site, and a distance from the defect is from the nearest of that site and its H. r²SCAN and LAK are meta-GGAs, and HSE06 is a screened hybrid. A quadrupole coupling, as NMR sees it, is C_Q = eQV_zz/h, where V_zz is the largest principal value in size of the electric field gradient at the nucleus, with the atoms at rest and no spin. η is that tensor's asymmetry, from 0 to 1, and near 1 the sign of C_Q means little. Q is 2.85783 for ²H, −25.58 for ¹⁷O, 772 for ¹¹⁵In, 107 for ⁷¹Ga and 122 for ⁶⁷Zn, in mb (Pyykkö, Mol. Phys. 116, 1328, 2018), the last good to 8%. The cores are frozen, so their polarisation is left out. The atoms described are any H, any hydroxyl's O, the nearest metal to any H on metal and, where electrons are trapped, the nearby metal or pair of metals whose spheres gain most s electrons in r²SCAN. Beside an H, those must also match the metals that hold the electrons in our DFT code. If that leaves no O or no metal, the most changed one is added, which is that within 4 Å whose 1s level the defect moves most, up or down. In, Ga and Zn count as bonded to O within 2.65, 2.35 and 2.5 Å, and to H within 2.45, 2.2 and 2.25, and H to O within 1.3.", "film's_making": "The film is modelled by 8 cubic, periodic and stoichiometric cells of 168 atoms, with no surface and no hydrogen of their own. A learned potential cooled each from a melt, at 10 K/ps from 1,900 to 700 K, at no pressure. r²SCAN relaxed the cells to zero pressure, though a cube keeps a shear stress of about 1 GPa, and aged them: it put a vacancy (neutral, and +2) or a proton at each O, or a hydride beside each metal atom, relaxed, undid that and relaxed again, and kept any form that was over 0.04 eV lower with no O–O or metal–metal bond. A wider search can still find lower ones. A sputtered or ALD film isn't made so, and its structure may differ.", "known_errors": "Against PySCF's r²SCAN with all electrons in 11 small molecules, the gradients at In, Ga and Zn were on average 10 to 12% too small with the usual potentials, and 2 to 4% with semicore ones, which free the next s and p shells. With either they were about 4% too small at O, and 3% too large at H. In four cells of amorphous InGaZnO₄, semicore potentials raised In's by 10%, Ga's by 9% and Zn's by 4%. No value here is corrected for that. In five defects' cells with the usual potentials, a cutoff of 600 eV or four k-points moved an element's in r²SCAN by under 1% on average. No larger cell was tried, and no second code has repeated a film.", "lab_check": "Against seven measured couplings of Zn, Ga and O in crystalline oxides and hydroxides, r²SCAN's median miss was 20%, which misses our bar of 15%, LAK's 20% and HSE06's 18%. r²SCAN's were 20 to 26% too small at three Ga, 43% at the one Zn, and up to 17% too large at three O. With semicore potentials, which we tried afterwards, its median miss was 18%. We found none at In or H, or in a film.", "series": "Quadrupole couplings: pairs of H in oxygen vacancies in amorphous Ga–Zn oxide (Ga:Zn = 2:1)", "cell": {"name": "cell 8, site 138", "atoms_with_no_defect": "Ga48 Zn24 O96", "side_Å": 12.94, "film's_density_g/cm³": 5.08}, "charge": "0", "hydrogen_is": "two H on metals", "metals_about_the_vacant_site_in_the_perfect_film": "Ga2Zn2", "atoms_within_4_Å_of_the_defect_or_described_below,_by_their_numbers_in_this_cell,_xyz_in_Å": "the vacant site: -0.74 0.55 -0.83; H 167: 0.00 0.00 0.00; H 168: -0.48 1.44 -1.82; Ga 13: -1.02 -0.90 0.83; Zn 68: 0.50 1.63 -0.53; Ga 2: -0.80 0.00 -2.79; O 148: -2.53 0.73 -2.74; O 162: 0.34 -0.50 2.31; Zn 48: -3.02 1.31 -0.98; O 113: -2.58 0.29 0.74; O 103: 0.47 -1.24 -2.04; O 85: 0.43 0.67 -4.06; O 105: 2.19 0.77 -1.17; O 117: -0.28 2.24 1.45; O 157: -1.34 -2.36 -0.29; O 143: 0.66 3.70 -0.58; O 73: -1.55 4.11 -2.55; Zn 64: 1.27 1.43 2.33; Ga 39: 0.26 4.40 -2.22; Ga 17: 2.20 -0.77 -2.19; Ga 22: 1.82 -1.59 2.15; Ga 30: 1.83 1.98 -4.18; O 110: 1.29 3.69 -3.67; Zn 63: -2.03 1.73 2.15; Ga 12: -0.60 -2.80 -1.94; O 160: -1.52 -1.75 -3.30; Ga 4: 3.43 0.72 0.20; O 161: 1.38 -3.07 1.17; O 122: -3.22 3.13 -0.30; O 102: 2.65 2.11 1.17; O 74: -2.06 -2.05 2.24; O 164: 3.34 -0.67 1.49; Zn 56: -3.39 1.68 -4.15; Ga 47: 0.13 4.02 1.15", "nuclei": [{"nucleus": "²H of atom 167", "is": "an H on metal", "neighbours_(and_how_many_O_each_metal_has)": "Ga at 1.60 Å (4 O), Zn at 1.79 Å (3 O); nearest O at 2.38 and 2.43 Å", "C_Q_MHz": {"r²SCAN": 0.09, "LAK": 0.093, "HSE06": 0.093}, "η": {"r²SCAN": 0.03, "LAK": 0.03, "HSE06": 0.04}}, {"nucleus": "²H of atom 168", "is": "an H on metal", "neighbours_(and_how_many_O_each_metal_has)": "Zn at 1.63 Å (3 O), Ga at 1.77 Å (4 O); nearest O at 2.35 and 2.54 Å", "C_Q_MHz": {"r²SCAN": 0.069, "LAK": 0.072, "HSE06": 0.072}, "η": {"r²SCAN": 0.24, "LAK": 0.24, "HSE06": 0.24}}, {"nucleus": "¹⁷O of atom 74", "is": "the most changed O within 4 Å", "neighbours_(and_how_many_O_each_metal_has)": "Ga at 1.89 Å (4 O), Ga at 1.95 Å (5 O), Zn at 2.08 Å (4 O), Ga at 2.09 Å (4 O)", "from_the_defect_Å": 3.67, "in_the_perfect_film": "Ga at 1.87 Å (5 O), Ga at 1.89 Å (5 O), Zn at 2.00 Å (4 O)", "moved_from_there_Å": 0.06, "in_the_perfect_film_in_r²SCAN": {"C_Q_MHz": 2.73, "η": 0.63}, "C_Q_MHz": {"r²SCAN": 2.69, "LAK": 2.55, "HSE06": 2.81}, "η": {"r²SCAN": 0.72, "LAK": 0.75, "HSE06": 0.7}}, {"nucleus": "⁷¹Ga of atom 13", "is": "the nearest metal to an H on metal", "neighbours": "O at 1.86, 1.97, 2.04 and 2.09 Å; H at 1.60 Å; nearest metal Zn at 2.91 Å", "from_the_defect_Å": 1.6, "in_the_perfect_film": "O at 1.84, 1.88, 1.93 and 1.95 Å; nearest metal Zn at 2.97 Å", "moved_from_there_Å": 0.29, "in_the_perfect_film_in_r²SCAN": {"C_Q_MHz": 15.5, "η": 0.66}, "C_Q_MHz": {"r²SCAN": -18.0, "LAK": -18.0, "HSE06": -18.5}, "η": {"r²SCAN": 0.75, "LAK": 0.76, "HSE06": 0.76}}, {"nucleus": "⁶⁷Zn of atom 68", "is": "the nearest metal to an H on metal", "neighbours": "O at 2.01, 2.07 and 2.21 Å; H at 1.63 and 1.79 Å; nearest metal Ga at 2.95 Å", "from_the_defect_Å": 1.63, "in_the_perfect_film": "O at 1.93, 1.97, 1.98, 2.27 and 2.37 Å; nearest metal Zn at 2.83 Å", "moved_from_there_Å": 0.27, "in_the_perfect_film_in_r²SCAN": {"C_Q_MHz": 31.6, "η": 0.27}, "C_Q_MHz": {"r²SCAN": 8.0, "LAK": 8.1, "HSE06": 8.2}, "η": {"r²SCAN": 0.6, "LAK": 0.62, "HSE06": 0.57}}], "other_atoms_within_4_Å": {"columns": "the atom (and its neighbours), its distance from the defect in Å, C_Q in MHz in the perfect film in r²SCAN, the same here in r²SCAN, LAK and HSE06, and η here in r²SCAN", "rows": ["Ga 2 (4 O and 1 H, was 5 O) 1.77 -16.3 22.5 22.4 23.1 0.64", "O 148 (GaZn2) 2.35 5.19 5.90 5.58 6.00 0.07", "O 162 (Ga3Zn, was Ga2Zn) 2.39 4.75 3.27 3.14 3.34 0.66", "Zn 48 (4 O) 2.41 26.1 -22.8 -23.1 -23.8 0.93", "O 113 (GaZn3, was Ga2Zn3) 2.43 1.89 -2.47 -2.37 -2.57 0.60", "O 103 (Ga3) 2.43 4.89 5.65 5.32 5.82 0.25", "O 85 (Ga3) 2.54 6.27 5.72 5.38 5.91 0.46", "O 105 (Ga2Zn) 2.60 5.17 5.07 4.82 5.21 0.22", "O 117 (GaZn3) 2.68 2.65 1.87 1.69 2.01 0.54", "O 157 (Ga2Zn) 2.73 5.28 4.84 4.46 5.08 0.60", "O 143 (Ga2Zn) 2.81 5.48 4.95 4.64 5.10 0.90", "O 73 (Ga3) 2.97 5.20 5.37 5.07 5.52 0.50", "Zn 64 (4 O) 3.02 -20.0 31.6 32.1 32.1 0.61", "Ga 39 (4 O) 3.08 -9.1 -9.4 -9.4 -9.8 0.76", "Ga 17 (4 O) 3.20 14.7 16.4 16.3 16.7 0.49", "Ga 22 (4 O) 3.23 18.6 11.4 11.4 11.7 0.17", "Ga 30 (4 O) 3.34 23.1 25.0 25.1 25.9 0.11", "O 110 (Ga3) 3.40 7.00 7.20 6.84 7.36 0.45", "Zn 63 (4 O) 3.43 20.4 16.4 16.7 16.7 0.47", "Ga 12 (5 O) 3.46 -11.5 -7.9 -7.9 -8.2 0.46", "O 160 (Ga3) 3.47 4.71 4.59 4.15 4.82 0.35", "Ga 4 (4 O) 3.51 -15.7 -12.0 -12.0 -12.6 0.69", "O 161 (Ga2Zn) 3.56 5.95 5.60 5.23 5.78 0.59", "O 122 (Ga2Zn) 3.57 5.20 5.08 4.73 5.28 0.21", "O 102 (Ga2Zn, was Ga2Zn2) 3.59 4.03 5.35 4.99 5.53 0.66", "O 164 (Ga2Zn) 3.72 6.23 6.56 6.21 6.72 0.71", "Zn 56 (4 O) 3.74 20.2 17.0 17.3 17.4 0.90", "Ga 47 (4 O) 3.99 11.7 -12.6 -12.6 -13.3 0.83"]}, "run_times": ["r²SCAN ground state, with core levels and field gradients, in VASP, 2 runs (168 to 169 atoms): 736 to 775 s each on 16 vCPUs (AMD EPYC).", "LAK ground state, with core levels and field gradients, in VASP (169 atoms): 520 s on 16 vCPUs (Intel Xeon).", "HSE06 ground state, with core levels and field gradients, in VASP (169 atoms): 3,672 s on 16 vCPUs (AMD EPYC)."]}